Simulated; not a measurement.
{"formula": "Be5Te3Se2", "space_group": "I-4m2", "property": "self-trapping of a carrier as a small polaron", "of": {"carrier": "electron"}, "method": {"name": "r²SCAN supercell at one k-point, searched from several distortions in PBEsol, with the carrier's self-interaction avoided by taking its energy from an orbital of the distorted, neutral cell and its forces from a run with a twentieth of it", "program": "VASP 6.6.1, with our DFT code for the permittivities", "known_error": "In 34 cases in oxides and halides, of which only three were free holes, it agreed with measurement on whether a carrier traps itself."}, "notes": ["A starting distortion around a single atom was calculated for Be, and for no other element.", "Only a few of the crystal's bonds and sites were distorted, so a trap elsewhere isn't ruled out.", "The values leave out spin–orbit coupling.", "The remaining notes are on the crystal's structure and ground state.", "The gap in r²SCAN is typically 20 to 30% too narrow, by our tests.", "With spin–orbit coupling a gap in r²SCAN is usually too narrow, so it needn't be nearer the real one than the gap without."], "values": {"trapping_energy_eV": 0.0}, "structure": {"cell": {"a": 3.871, "c": 27.197}, "sites": [["Be", "2a", 0, 0, 0], ["Be", "4e", 0, 0, 0.1968], ["Be", "4e", 0, 0, 0.4098], ["Te", "2c", 0, 0.5, 0.25], ["Te", "4f", 0, 0.5, 0.6437], ["Se", "4f", 0, 0.5, 0.0451]], "relaxed_in": "r²SCAN", "starting_structure": "a calculated one, made by putting other elements into a structure from the Materials Project or the Crystallography Open Database and relaxing it with the learned potential PET-OMat"}, "ground_state": {"method": "r²SCAN", "program": "our DFT code", "energy_above_hull_meV_per_atom": 34, "magnetic_order": "none"}, "notes_on_the_results": {"notes": ["The supercell has 90 atoms, and its images lie 11.6 Å apart. In that cell, at one mean-value k-point, away from Γ, VASP relaxed four starting distortions with PBEsol, in which none bound the electron, and then the likeliest of them with r²SCAN. In r²SCAN, at that k-point, the undistorted cell's lowest empty orbital is 56% on Be, 29% on Se and 15% on Te, counting only what lies within spheres about the atoms, which would miss much of it if it is s-like.", "No self-trapped electron was found. From the likeliest starting structure it spread too far to count as localised in both functionals, even when the forces that it exerts on the atoms were artificially increased. So the trapping energy is given as 0. A large polaron, wider than the cell, isn't ruled out."]}, "run_times": {"this_property": ["Our DFT code, r²SCAN single point (10 atoms, 49 k-points): 9 s on 4 vCPUs (AMD EPYC).", "Our DFT code, r²SCAN DFPT Γ-point phonons, permittivity and Born charges with their ground state (10 atoms, 81 k-points, further k-points of its own for the field's response): 34 s on 16 vCPUs (AMD EPYC)."]}}